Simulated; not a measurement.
{"formula": "ZrTi5Mn4", "space_group": "P4/mmm", "property": "optical response and colour of a metal", "method": {"name": "r²SCAN", "program": "dft", "known_error": "In our tests on 21 metals, its reflectance near 633 nm missed the measured one by 4 percentage points in the median, but by 19 to 28 in copper, TiN and AuAl₂, and in an earlier test by 38 in VN."}, "notes": ["The spectrum is that of independent particles, without local fields or spin–orbit coupling. The free electrons' damping isn't calculated, but taken as 0.1 eV. The transitions between bands are smeared by 0.1 eV, and their lifetimes, which would smooth peaks and dips, are left out.", "A reflectance is a flat surface's at normal incidence, and the colour is that of its mirror reflection in daylight. They and ε are means over polarisations. The film is free-standing and has that mean ε, and the sunlight is AM1.5G. The sphere is far smaller than the wavelength, and a value for a range is a mean over photon energy. The dip is the lowest clear local minimum from 390 to 750 nm, and its place is only rough.", "These are the figures of the magnetic order that is given, and can change much with that order. The plasma energy and colour can be far off if the moments are false.", "The lowest plasmon is taken as the first energy at which ε₁ rises through zero with an ε₂ under 2, or under 5 if that zero is sharp. The strongest peak of energy loss can lie far higher. Over 8 eV ε₁ often grazes zero, so the plasmon can be many eV wide, and another zero could have counted. Its energy hasn't been tested against measurement.", "The remaining notes are on the crystal's structure and ground state.", "r²SCAN can give a metal moments that are too large, or that the real one lacks, and can choose the wrong order."], "caution": "The crystal's structure or ground state is in some doubt; see the notes after the results.", "values": {"unscreened_plasma_energy_of_free_electrons_eV": 3.99, "least_unscreened_plasma_energy_over_polarisations_eV": 2.44, "polarisation_of_plasmon_and_onset": "across c", "lowest_plasmon_eV": 9.75, "interband_onset_eV": null, "reflectance_percent": {"450 nm": 50, "550 nm": 50, "633 nm": 53, "650 nm": 54}, "permittivity_at_633_nm": {"ε1": 1.9, "ε2": 21}, "dip_in_reflectance": {"wavelength_nm": 440, "reflectance_percent": 50}, "interband_ε2": {"0.5 eV": 71, "0.75 eV": 50, "1 eV": 41, "1.25 eV": 28, "1.5 eV": 24, "2 eV": 20, "3 eV": 21, "5 eV": 9.6}, "colour_CIELAB": {"L*": 76, "a*": 1, "b*": 0, "C*": 1}, "sunlight_absorbed_by_an_opaque_piece_percent": 41, "daylight_through_a_10_nm_film_percent": 22, "width_of_hyperbolic_range_eV": 0.0, "absorption_of_a_small_sphere_in_water_um2_per_um3": {"400 to 700 nm": 12, "700 to 1350 nm": 5.2}, "mean_interband_ε2_from_800_to_2500_nm": 41}, "structure": {"cell": {"a": 3.021, "c": 16.373}, "sites": [["Zr", "1a", 0, 0, 0], ["Ti", "1d", 0.5, 0.5, 0.5], ["Ti", "2h", 0.5, 0.5, 0.1369], ["Ti", "2h", 0.5, 0.5, 0.3115], ["Mn", "2g", 0, 0, 0.2215], ["Mn", "2g", 0, 0, 0.4078]], "relaxed_in": "r²SCAN", "starting_structure": "a calculated one from the Alexandria database"}, "ground_state": {"method": "r²SCAN", "program": "dft", "energy_above_hull_meV_per_atom": 30, "magnetic_order": "ferrimagnetic", "kind_of_order_is_decided_in_this_method": false}, "notes_on_the_results": {"notes": ["The free electrons' plasma energy is 3.99 eV (4.6 across c and 2.4 along c). The plasmon is given for light polarised across c, where the crystal conducts best. That polarisation's ε₁ first rises through zero at 1.41 eV, but with an ε₂ of 23 that is too damped to count as a plasmon. The lowest zero that is sharp, or has little loss, is the plasmon at 9.75 eV.", "For light polarised across c, the ε₂ of the transitions between bands is already over 1 at 0.3 eV, the lowest energy that is looked at, so no onset is given. A clear window, in which it stays under 1 just above the plasmon, is looked for only where the plasmon lies under 5 eV.", "At 633 nm, depending on the polarisation, it reflects 53% across c and 51% along c, a contrast of 2 points.", "The absorption of a small sphere of it in water has no strong, clear peak between 0.5 and 5 eV, but rises to 44 μm² per μm³ by 5 eV. The sphere's plasmon needs ε₁ near −3.5 and a small ε₂.", "From 1.42 eV to 1.93 eV, ε₁ is negative for one polarisation and positive for another, and that is the widest of several such stretches. But to count as hyperbolic it has to be larger in size than ε₂ in both, and no such range is 0.05 eV wide. Within that stretch it comes nearest at 1.68 eV, where ε is 4.7 + 23i across c and −5.3 + 23i along c.", "The remaining notes are on the crystal's structure and ground state.", "The magnetic order is undecided, since the lowest states are too close to rank with confidence."]}, "run_times": {"this_property": ["r²SCAN single point with independent-particle optics (10 atoms, 576 k-points, 288-point k-mesh for the optics, 165 bands, k·p interpolation between the k-points, spin-polarised): 4.8 min on 4 vCPUs (AMD EPYC)."]}}